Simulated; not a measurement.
{"step": "Al(CH3CH(CH2)CH3)(Cp)* → Al(Cp)* + CH3CH(CH2)CH3*", "abbreviations": {"CH3CH(CH2)CH3": "isobutyl, C4H9", "Cp": "cyclopentadienyl, C5H5"}, "face": "Al₃Ti(110)", "about": "Part of a network of reactions for the thermal atomic layer deposition of Al3Ti on itself. The slab was cut from the crystal at rev-vdW-DF2's lattice (a = 3.833, c = 8.610 Å), and is 8.1 Å thick, with its lowest 57% of atoms held and Al outermost. In rev-vdW-DF2 it had the lowest surface energy of 23 endings of 9 low-index faces that aren't polar, each in its smallest cell, at chemical potentials midway between those of the film's equilibria with its two neighbouring solids. In rev-vdW-DF2's tests of this slab with Cl, CO and an adatom, a finer k-mesh than the energies' moved an energy of adsorption by up to 0.03 eV (1.9%), a wider cell (where the site was the same) by 0.007 eV (0.5%), and more held layers by 0.07 eV (4.5%), where the percentages are of those energies' mean size.", "method": "Plane-wave PAW DFT in our DFT code. rev-vdW-DF2 made the structures and vibrations, from starts that learned potentials proposed, and r²SCAN+rVV10, optB88-vdW and RPBE are single points on those structures. optB88-vdW is close kin to rev-vdW-DF2, so their agreement shows little, and RPBE has no dispersion, so it binds large fragments too weakly. A star marks what is adsorbed. Each fragment is alone in its cell on a clean face, where a film that grows is crowded and rough. Energies are electronic, with no zero-point energy unless they say so. The slab is Al88Ti24, with its lowest 64 atoms held, in a cell of 1.87 nm² by 27.5 Å, with a dipole correction. Its k-mesh is 2×2 shifted for structures and 2×2 shifted for energies, which are extrapolated from a Gaussian smearing of 0.2 eV. Each energy had a search for lower electronic states. rev-vdW-DF2's also tested for a magnet, and the other methods have spin only where it found one. Wavenumbers are with the slab held still, so by the reduced mass the stretch of a bond to one of its atoms is too low, by up to about half where that atom is much the lighter. Reactants and products are each at their lowest found, and apart, from runs that aren't among those timed here. Atoms count as bonded within 1.22 times the sum of their covalent radii plus 0.1 Å, and hollows of different stacking aren't told apart.", "search": "The learned potential PET-MAD began 18 scans and 40 guesses with the bonds half made, and refined the lowest, which it also tried at 24 other places. Another learned potential climbed from 32 copies of the lowest tops. DFT tried 5 of the lowest paths, and a lower one may exist. Moves between sites and conformers are taken to be faster than the step. One calculator jumped between all these structures, which is the likely cause of any warning on its trajectory's energy.", "known_errors": ["Against 15 barriers of small molecules on Ru, Rh, Ir and NiAl, derived from measurements (three are those of functionals that match molecular beams, one of them RPBE), the mean absolute error was 0.41 eV (46% of the mean size) in rev-vdW-DF2, 0.50 (55%) in r²SCAN+rVV10, 0.35 (39%) in optB88-vdW and 0.16 (18%) in RPBE. On average rev-vdW-DF2 put the 7 from the gas 0.56 eV (77%) too low, the 5 splittings on the surface 0.29 eV (31%) too low and the 3 recombinations 0.28 eV (22%) too high. In rev-vdW-DF2, 29 differences between them of over 0.2 eV (0.87 on average) were 58% off, and 86% had the right sign. So rev-vdW-DF2 missed our pass mark (0.2 eV and 25%, with differences under 50% off and 85% right in sign). RPBE met it. Trends between faces are barely tested. No measured case had a halogen, a precursor or a large ligand, or was on Mo or a silicide.", "In all 26 whole reactions that were checked against tabulated enthalpies (of metal halides, carbonyls and RuO₄), all four methods put the way from the gaseous precursor to the film too far uphill, by a mean 1.6 to 1.9 eV a molecule (47% to 57% of the mean size). Their spread doesn't show this error, and how it's shared among the steps is unknown.", "A random 162 steps were searched again on PET-MAD alone, about three times as hard and from another seed. In rev-vdW-DF2 its top was over 0.1 eV lower (about 14% of a typical barrier) in 24, and that much higher in 11. Only 10 of the lower ones were converged saddles that lead to the products, and those were at most 0.5 eV lower.", "As a test of the program alone, VASP made r²SCAN+rVV10 single points on the same structures for 1099 steps of smaller fragments without spin. Its barriers differed from our DFT code's by a mean 0.004 eV (0.6% of their mean size), and by at most 0.03."], "outcome": "On the lowest proposed path DFT found no saddle, and its start relaxed straight to the products. The top is no stationary point: DFT relaxed it with its reacting coordinates held where PET-MAD's path was highest, and with springs on any other bond within the adsorbate that was about to part. Its distances from the slab were held too, as a first relaxation slid away from that point or was otherwise unsound.", "top_above_the_reactants_eV": {"rev-vdW-DF2": 0.19, "r²SCAN+rVV10": 0.18, "optB88-vdW": 0.2, "RPBE": 0.14, "range": "0.06 eV, 34% of their mean size (0.02 eV without RPBE)"}, "reaction_energy_eV": {"rev-vdW-DF2": 0.06, "r²SCAN+rVV10": 0.0, "optB88-vdW": 0.07, "RPBE": -0.29, "range": "0.36 eV, 343% of their mean size (0.07 eV without RPBE)", "signs": "differ, but only by RPBE's"}, "rates": {"about": "By transition-state theory, at kT/h over the highest in free energy of the top and the two sides, with no tunnelling, diffusion or count of equivalent paths. Where two fragments meet, a constant is per site, and is to be multiplied by both coverages. The adsorbate's atoms vibrate harmonically on a rigid slab, with imaginary modes and those under 50 cm⁻¹ raised to that, which understates the entropy of what is loosely bound.", "°C": [200, 300, 400], "forward": {"rev-vdW-DF2_zero_point_change_to_the_top_eV": 0.0, "rev-vdW-DF2_prefactor_over_the_top_at_300_°C_per_s": "3.0e+12", "log10_rate_constant_per_s": {"rev-vdW-DF2": [10.4, 10.8, 11.1], "r²SCAN+rVV10": [10.5, 10.9, 11.1], "optB88-vdW": [10.3, 10.7, 11.0], "RPBE": [10.9, 11.2, 11.4], "range": [0.6, 0.5, 0.4], "range_without_RPBE": [0.2, 0.2, 0.1]}}, "backward": {"rev-vdW-DF2_zero_point_change_to_the_top_eV": 0.0, "rev-vdW-DF2_prefactor_over_the_top_at_300_°C_per_s": "3.7e+11", "log10_rate_constant_per_s": {"rev-vdW-DF2": [10.2, 10.4, 10.6], "r²SCAN+rVV10": [9.7, 10.0, 10.2], "optB88-vdW": [10.2, 10.4, 10.6], "RPBE": [7.0, 7.8, 8.4], "range": [3.2, 2.6, 2.2], "range_without_RPBE": [0.5, 0.4, 0.4]}}}, "in_rev-vdW-DF2": {"apart": {"Al(CH3CH(CH2)CH3)(Cp)*": "Al to 3 Al and 1 Ti; C to 1 Al", "Al(Cp)*": "Al to 4 Al and 1 Ti", "CH3CH(CH2)CH3*": "C to 1 Al"}, "along_the_path": {"top": {"eV_against_the_top_on_the_structures_mesh": 0.0, "parting_Al1–C2_Å": 3.34, "bonded": "Al to 4 Al and 1 Ti; C to 1 Al"}, "after": {"eV_against_the_top_on_the_structures_mesh": -0.1, "parting_Al1–C2_Å": 3.23, "bonded": "Al to 4 Al and 1 Ti; C to 1 Al"}}, "at_the_top": {"bonds_to_the_slab_Å": {"Al1–Ti(s)": [2.52], "Al1–Al(s)": [2.75, 2.83, 2.94, 2.96], "C2–Al(s)": [2.04]}, "own_bonds_Å": {"C2–C5": 1.54, "C5–C7": 1.53, "C5–C11": 1.53, "C15–C17": 1.42, "Al1–C19": 2.23, "C17–C19": 1.42, "Al1–C21": 2.16, "C19–C21": 1.45, "Al1–C23": 2.5, "C15–C23": 1.42, "C21–C23": 1.42}, "bader_charge_e": -0.92, "bader_charges_e": {"Al1": 0.58, "C2": -0.63, "C5": 0.07, "C7": 0.01, "C11": 0.02, "C15": -0.2, "C17": -0.12, "C19": -0.28, "C21": -0.34, "C23": -0.12}, "work_function_eV": {"clean": 4.31, "with_it": 3.95}, "d_band_centre_of_the_bonded_atoms_when_clean_eV": 1.23, "largest_move_of_a_slab_atom_Å": 0.3, "wavenumbers_cm-1": "3i 36 48 63 71 83 107 126 143 150 187 190 205 239 258 296 364 394 435 532 577 597 605 754 764 794 798 824 828 859 871 890 925 934 980 987 1001 1030 1045 1048 1099 1135 1146 1178 1237 1295 1307 1322 1339 1341 1359 1378 1408 1410 1423 1435 1444 1449 2849 2886 2896 2921 2950 2960 2980 2989 2992 3103 3119 3124 3135 3146", "structure_Å": "Al1 0.00 0.00 1.23; C2 -0.72 -3.11 2.23; H3 -1.79 -3.38 2.13; H4 -0.69 -2.23 2.90; C5 0.05 -4.26 2.89; H6 0.17 -5.07 2.14; C7 1.44 -3.82 3.36; H8 2.01 -3.33 2.55; H9 1.35 -3.10 4.19; H10 2.03 -4.67 3.72; C11 -0.75 -4.86 4.06; H12 -1.72 -5.24 3.72; H13 -0.93 -4.10 4.84; H14 -0.20 -5.70 4.53; C15 0.62 2.26 2.62; H16 0.91 3.29 2.38; C17 1.52 1.21 2.94; H18 2.60 1.26 2.89; C19 0.76 0.07 3.32; H20 1.16 -0.88 3.65; C21 -0.64 0.43 3.24; H22 -1.49 -0.18 3.55; C23 -0.70 1.79 2.82; H24 -1.62 2.36 2.65; Ti(s) 0.10 -0.13 -1.28; Al(s) 2.55 0.70 -0.06; Al(s) -2.35 -0.97 -0.02; Al(s) 0.38 2.43 0.00; Al(s) -0.21 -2.79 0.28"}}, "notes": ["Whatever has over nine atoms other than H is in a wider cell than the rest. Each energy is taken against its own cell's clean slab."], "run_times": ["a search for a fragment's poses with the learned potential PET-MAD (136 atoms): 1,527 s on 16 vCPUs (Intel Xeon).", "a search for a step's saddles with the learned potential PET-MAD (136 atoms): 1,674 s on 16 vCPUs (AMD EPYC).", "rev-vdW-DF2 search for a saddle and its ends in our DFT code, with the learned potential PET-MAD choosing the steps, 3 runs (136 atoms): 1,089 to 4,051 s each on 16 vCPUs (AMD EPYC, Intel Xeon).", "rev-vdW-DF2 relaxation of a slab in our DFT code (112 atoms): 39 s on 16 vCPUs (AMD EPYC).", "rev-vdW-DF2 single point on a slab in our DFT code, with a search for lower electronic states, 3 runs (112 to 136 atoms): 21 to 409 s each on 16 vCPUs (AMD EPYC, Intel Xeon).", "r²SCAN+rVV10 single point on a slab in our DFT code, with a search for lower electronic states, 2 runs (112 to 136 atoms): 121 to 164 s each on 16 vCPUs (AMD EPYC, Intel Xeon).", "optB88-vdW single point on a slab in our DFT code, with a search for lower electronic states, 2 runs (112 to 136 atoms): 41 to 56 s each on 16 vCPUs (AMD EPYC, Intel Xeon).", "RPBE single point on a slab in our DFT code, with a search for lower electronic states, 2 runs (112 to 136 atoms): 27 to 61 s each on 16 vCPUs (AMD EPYC, Intel Xeon).", "searches for saddles and their ends with a learned potential, and not DFT (136 atoms): 37 s on one shared H100.", "rev-vdW-DF2 relaxation of a held top in our DFT code, with the learned potential PET-MAD choosing the steps, 2 runs (136 atoms): 132 to 271 s each on 16 vCPUs (AMD EPYC, Intel Xeon).", "rev-vdW-DF2 force constants of an adsorbate by finite differences in our DFT code, 4 runs (136 atoms): 1,091 to 1,811 s each on 16 vCPUs (Intel Xeon)."]}